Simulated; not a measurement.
{"formula": "La2Ir3PtAl4", "space_group": "P-4m2", "property": "surface energy and work function", "of": {"face": "(0 0 1)", "terminations": ["Al, with IrPt at 1.30 Å beneath it as cut", "La, with Ir at 1.24 Å beneath it as cut"]}, "method": {"name": "r²SCAN on a slab", "program": "dft", "known_error": "In our r²SCAN tests, work functions were 0.2 eV too low on average and up to 0.7 (37 faces of 16 crystals), and five elements' mean surface energies within 21% of measurement; compounds' are untested."}, "notes": ["The surface stress is rough: in our test on one face of a metal, it went from 0.8 to 1.9 N/m with the mesh and the thickness.", "The cut breaks 22.2 La–Al (3.28 Å), 11.1 La–Ir (3.37 Å), 11.1 La–Pt (3.37 Å) and 5.6 Ir–Al (2.56 Å) bonds per nm², for the two new faces together.", "The slab's two sides differ, so its energy and stress are their means, and any pair of numbers is in the order of the terminations.", "The slab is bare and stoichiometric. A learned potential (PET-OMat) chose its cut and starting positions, from which r²SCAN relaxed it, with its middle held. A reconstruction may have been missed, and no other thickness was tried.", "The values leave out spin–orbit coupling."], "values": {"mean_surface_energy_J_per_m2": 1.43, "work_function_eV": [4.14, 2.3], "mean_tensile_surface_stress_averaged_over_directions_N_per_m": 2.0, "outer_atoms_move_out_from_slab_middle_A": [{"Al": -0.14}, {"La": -0.2}]}, "structure": {"cell": {"a": 4.24, "c": 10.544}, "sites": [["La", "2g", 0, 0.5, 0.2487], ["Ir", "1a", 0, 0, 0], ["Ir", "2g", 0, 0.5, 0.6339], ["Pt", "1b", 0.5, 0.5, 0], ["Al", "1c", 0.5, 0.5, 0.5], ["Al", "1d", 0, 0, 0.5], ["Al", "2g", 0, 0.5, 0.8769]], "relaxed_in": "r²SCAN", "starting_structure": "a calculated one from the Alexandria database", "slab": {"atoms": 10, "thickness_A": 10.5, "surface_cell": {"a": 4.24, "b": 4.24, "gamma": 90.0}}}, "ground_state": {"method": "r²SCAN", "program": "dft", "energy_above_hull_meV_per_atom": 33, "magnetic_order": "none"}, "run_times": {"this_property": ["The learned potential PET-OMat, first guess at the structure, which DFT may not use (10 atoms): 9 s on 4 vCPUs (AMD EPYC).", "The learned potential PET-OMat, screening and relaxations of candidate slabs, 3 runs (at most 112 atoms): from 28 s (1 face) to 5.5 min (13 faces) on 16 vCPUs, summing to 6.5 min.", "r²SCAN relaxation in a fixed cell, 3 runs (cell with vacuum): from 16 s (10 atoms, 81 k-points, 4 steps) to 2.6 min (40 atoms, 21 k-points, 7 steps) on 16 vCPUs (Intel Xeon), summing to 4.5 min.", "r²SCAN single point, 5 runs: from 6 s (10 atoms, 1,183 k-points) to 1.7 min (40 atoms, 50 k-points, cell with vacuum) on 16 vCPUs, summing to 5.4 min.", "r²SCAN single point (10 atoms, 169 k-points, cell with vacuum): 55 s on 4 vCPUs (Intel Xeon).", "Together these used 4.4 vCPU-hours.", "These runs were for 3 cuts of its faces together."]}}